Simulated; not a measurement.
{"formula": "Ca3Ga2Si3O12", "space_group": "Ia-3d", "property": "spin–orbit splittings at the band edges", "method": {"name": "r²SCAN with spin–orbit coupling", "program": "dft", "known_error": "In our tests on 11 semiconductors with no atom heavier than tellurium, r²SCAN's split-off energies were typically 5% under the measured ones (in Carrier and Wei, arXiv:cond-mat/0403409), while its gaps are usually too narrow, and its spin splittings have had only one test against measurement (Sakano et al., arXiv:1205.3005)."}, "notes": ["The bands, and so the gap, were made self-consistent with spin–orbit coupling, with no atom moved.", "The crystal has an inversion, which with time reversal keeps every level twofold, so no band's spins are split.", "The remaining notes are on the crystal's structure and ground state.", "The gap in r²SCAN is typically 20 to 30% too narrow, by our tests."], "structure": {"cell": {"a": 11.982}, "sites": [["Ca", "24c", 0.125, 0, 0.25], ["Ga", "16a", 0, 0, 0], ["Si", "24d", 0.375, 0, 0.25], ["O", "96h", 0.0388, 0.0477, 0.6542]], "relaxed_in": "r²SCAN", "starting_structure": "a calculated one from the Materials Project"}, "values": {"r²SCAN_gap_without_the_coupling_eV": 5.29, "r²SCAN_gap_with_the_coupling_eV": 5.29, "valence_top_at": "Γ", "conduction_bottom_at": "Γ", "valence_spin_splitting_meV": 0, "valence_spin_splitting_coefficient_α_eV_Å": 0, "conduction_spin_splitting_meV": 0, "conduction_spin_splitting_coefficient_α_eV_Å": 0}, "ground_state": {"method": "r²SCAN", "program": "dft", "energy_above_hull_meV_per_atom": 0, "magnetic_order": "none"}, "notes_on_the_results": {"notes": ["Without the coupling, the valence edge at Γ is a threefold level. With it, the second pair of levels there lies under 1 meV lower than the first, and the third under 1 meV lower. The closest fit to one threefold level has a split-off energy of under 1 meV. That doesn't count as a value, since without the coupling another level lies only 90 meV beyond it, and may be among those pairs.", "Without the coupling, the conduction edge isn't a threefold level that lies clear of the other bands, so it gets no split-off energy."]}, "run_times": {"this_property": ["r²SCAN+SOC single point with band energies (80 atoms, 3×3×3 k-mesh, with a search for the band edges over many further k-points): 66 s on 16 vCPUs (AMD EPYC)."]}}